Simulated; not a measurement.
{"formula": "C9H3FMn2O6", "space_group": "C2/c", "property": "electric field gradients and quadrupole couplings", "method": {"name": "r²SCAN+rVV10", "program": "dft", "known_error": "In our tests on 74 crystals, none a known magnet or with a U, 83 quadrupole couplings lay typically 10% from the measured ones, but small ones can be far off, and in four salts with nearly degenerate d orbitals Fe's Mössbauer splittings were mostly 1.6 to 3 times too large."}, "notes": ["The gradients are for atoms at rest. Vzz is the tensor's principal value of largest size. A coupling is the size of eQVzz/h, for the isotope's tabulated quadrupole moment Q (Stone, IAEA, INDC(NDS)-0833, 2021). A site's number counts its element's sites in the structure's order.", "The gradients are those of the magnetic state, whose order, uneven filling of the orbitals or slight distortion can give a site a gradient or an asymmetry that the structure's symmetry forbids. Where it makes a site's atoms differ, the largest is given. An NQR line leaves out the hyperfine field of that order, which would split it.", "Our tests had no ²H. Where water or a CH₃, NH₃ or NH₄ group turns, a measured coupling is an average, and can be far smaller.", "The remaining notes are on the crystal's structure and ground state.", "Without a U, the gap in r²SCAN+rVV10 of a compound with moments on an open d shell can be several times too narrow.", "r²SCAN+rVV10 can choose the wrong magnetic order, or give one to a crystal that really has none."], "caution": "Some of these results are doubtful; see the notes after them.", "values": {"sites": {"Mn": {"Vzz_1e21_V_per_m2": -4.86, "asymmetry": 0.63, "Vzz_axis": "towards a neighbouring O", "isotope": "55Mn", "quadrupole_coupling_size_MHz": 38.8, "highest_NQR_line_MHz": 10.9}, "H1": {"Vzz_1e21_V_per_m2": 2.85, "asymmetry": 0.06, "isotope": "2H", "quadrupole_coupling_size_MHz": 0.197, "highest_NQR_line_MHz": 0.151}, "H2": {"Vzz_1e21_V_per_m2": 2.83, "asymmetry": 0.03, "isotope": "2H", "quadrupole_coupling_size_MHz": 0.196, "highest_NQR_line_MHz": 0.148}, "C1": {"Vzz_1e21_V_per_m2": 3.29, "asymmetry": 0.07}, "C2": {"Vzz_1e21_V_per_m2": 2.38, "asymmetry": 0.44}, "C3": {"Vzz_1e21_V_per_m2": 3.68, "asymmetry": 0.47}, "C4": {"Vzz_1e21_V_per_m2": 3.73, "asymmetry": 0.09}, "C5": {"Vzz_1e21_V_per_m2": 2.19, "asymmetry": 0.55}, "C6": {"Vzz_1e21_V_per_m2": 3.72, "asymmetry": 0.58}, "O1": {"Vzz_1e21_V_per_m2": -12.6, "asymmetry": 0.69, "isotope": "17O", "quadrupole_coupling_size_MHz": 7.79, "highest_NQR_line_MHz": 2.17}, "O2": {"Vzz_1e21_V_per_m2": -12.9, "asymmetry": 0.45, "isotope": "17O", "quadrupole_coupling_size_MHz": 7.97, "highest_NQR_line_MHz": 2.31}, "O3": {"Vzz_1e21_V_per_m2": -11.6, "asymmetry": 0.91, "isotope": "17O", "quadrupole_coupling_size_MHz": 7.2, "highest_NQR_line_MHz": 1.93}, "F": {"Vzz_1e21_V_per_m2": 2.32, "asymmetry": 0.24}}}, "structure": {"cell": {"a": 10.499, "b": 19.202, "c": 5.183, "beta": 114.97}, "sites": [["Mn", "8f", 0.154, 0.0556, 0.1281], ["H", "4e", 0, 0.5399, 0.25], ["H", "8f", 0.1546, 0.2665, 0.1829], ["C", "4e", 0, 0.5964, 0.25], ["C", "4e", 0, 0.7408, 0.25], ["C", "4e", 0, 0.8186, 0.25], ["C", "8f", 0.0875, 0.2952, 0.9944], ["C", "8f", 0.0911, 0.3676, 0.9902], ["C", "8f", 0.1927, 0.4084, 0.2344], ["O", "8f", 0.0767, 0.1513, 0.979], ["O", "8f", 0.2199, 0.3916, 0.4837], ["O", "8f", 0.2519, 0.0392, 0.8357], ["F", "4e", 0, 0.0131, 0.25]], "relaxed_in": "r²SCAN+rVV10", "starting_structure": "a measured one from the Crystallography Open Database"}, "ground_state": {"method": "r²SCAN+rVV10", "program": "dft", "energy_above_hull_meV_per_atom": 166, "magnetic_order": "antiferromagnetic"}, "notes_on_the_results": {"notes": ["By Löwdin's projections, Mn's d orbitals hold 5.22 electrons, and dxy + dx²−y² − (dxz + dyz)/2 − dz² is −0.02, with z along the axis of Vzz. These counts move charge from anions to cations, so they compare only between sites with like neighbours, and to about 0.03 electron. A positive imbalance makes Vzz more positive, but uneven p orbitals, which aren't counted, often outweigh it.", "Where the asymmetry is near 1, Vzz's sign and axis say little."]}, "run_times": {"this_property": ["r²SCAN+rVV10 single point with electric field gradients (42 atoms, 80 k-points, spin-polarised): 54 s on 16 vCPUs (AMD EPYC).", "r²SCAN+rVV10 single point (42 atoms, 80 k-points, spin-polarised): 82 s on 16 vCPUs (AMD EPYC).", "Together these used 36 vCPU-minutes."]}}